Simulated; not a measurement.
{"material": "amorphous SiO₂/largely crystalline HfO₂ with an oxide layer of 75% B and 25% Ga", "family": "dipole layers between amorphous silica and largely crystalline hafnia", "design": {"dopant": "B", "codopant": "Ga", "share": 25}, "added_cations_1e14_per_cm2": {"B": 5.44, "Ga": 1.81}, "method": "Learned potentials made this structure. NEP89 quenched the two films, and PET-MAD relaxed them, and then, with every mass set to 25 u, melted the middle of the stack at 5000 K, held it at 3200 K for 4.5 ps, cooled it to 1400 K in 9 ps and then to 100 K, and relaxed it. r²SCAN at 500 eV (PAW, Γ point, dipole correction) then relaxed it for up to 12 steps, towards 0.12 eV/Å. Atoms tagged 0 stayed where the potentials put them, and those tagged 2 moved as one body. The undoped stacks' and crystalline oxides' values were calculated beforehand in the DFT code, with the same PAW files. A threshold shift is the vacuum step of a blank, which is the same stack with a layer of HfO₂, less this stack's.", "check_against_measurements": "This method missed its check: for six elements, differences between mean shifts were 0.32 V off, where 0.25 was allowed and predicting no change gives 0.44. That supports a large change's direction, and not its size. The other quantities are unchecked. No measured shift was compared for B. No measured shift was compared for Ga.", "limits": "There is no silicon channel, gate metal or fixed charge, and the layer was put at the interface by hand. The potentials have no explicit long-range electrostatics. PET-MAD's energies favour large dipoles more than r²SCAN's do, so it probably exaggerates differences between layers. The slab's free faces can set its gap. The melt's height is fixed by an assumed volume for each oxide, which the added thickness mostly repeats.", "note": "This is one small glass. Its step scatters from glass to glass by 0.6 to 1.2 V, depending on the layer, so only the mean of many is a prediction. A state's shares are as the DFT code divides it among the atoms, and another division would give other shares.", "zero_of_the_shifts": "The blank only adds HfO₂ to HfO₂, which should shift nothing, yet its vacuum step lies 0.26 ± 0.05 V from that of the stack with no layer, for an unknown cause. So the zero of these shifts is unsure by about that much, and those from the blank were mostly more negative than the measured ones.", "threshold_shift_of_all_cells_V": {"mean": 0.026, "standard_error": 0.08, "cells": 128, "mean_from_the_stack_with_no_layer": 0.29}, "r2SCAN": {"vacuum_step_hafnia_less_silica_eV": -2.511, "slab_gap_eV": 3.422, "highest_filled_state_shares": {"O": 0.94, "Si": 0.01, "Hf": 0.01, "B": 0.03, "Ga": 0.01}, "lowest_empty_state_shares": {"O": 0.42, "Si": 0.0, "Hf": 0.57, "B": 0.0, "Ga": 0.0}, "threshold_shift_V": 0.851, "largest_force_left_eV_per_angstrom": 0.088, "dopants": {"B": {"effective_coordination_number": 2.94, "oxygen_bond_angstrom": 1.369, "share_of_its_oxygens_on_Si": 0.31, "share_of_its_oxygens_on_Hf": 0.5}, "Ga": {"effective_coordination_number": 4.18, "oxygen_bond_angstrom": 1.864, "share_of_its_oxygens_on_Si": 0.11, "share_of_its_oxygens_on_Hf": 0.67}}, "Si_O_Si_bridges": 44, "oxygens_on_one_Si": 8, "O_O_bonds": 0}, "structure_from_the_learned_potentials": {"cell_angstrom": [10.5, 10.5, 29.0], "elements": "O O O O O O Si O O O O Si O Si O O O O O O Si Si O O O Si O O Si Si O O Si O O O Si Si O O O Si O Si O Si O O O O O Si Si Si O O Si Si O Si O Si O Si O O O Si O O O Si O Hf Hf O O Hf O Hf Hf O O Hf O O Hf O O O O O Hf Hf Hf O O O O O O Hf O Hf O O O Hf O Hf O Hf Hf Hf O O Hf O O O O O O Hf O O O O O O O O Hf O O O Hf Hf O O Hf Hf O O O B B Ga O O B Ga B B O O O O O B O O O O", "tags": "01110010100100101010101110010100001011001011010001100111001001001101110112221122112222222111111122212222122211122111112121111222112112212122211111111111111111111111", "positions_angstrom": [[5.513, 0.102, 5.737], [9.738, 0.581, 9.973], [0.52, 6.354, 12.624], [6.598, 6.986, 10.176], [1.048, 9.253, 6.5], [4.401, 6.578, 8.625], [4.35, 3.66, 9.88], [0.268, 1.223, 5.696], [4.132, 0.047, 11.76], [9.171, 1.807, 7.682], [7.974, 6.078, 5.568], [3.511, 1.529, 11.783], [6.774, 4.021, 6.546], [9.333, 6.546, 8.309], [8.508, 0.672, 12.205], [2.059, 8.61, 8.814], [8.337, 9.01, 10.433], [5.366, 3.629, 8.628], [9.246, 6.599, 9.912], [2.837, 3.448, 9.187], [5.263, 7.592, 9.517], [8.251, 4.642, 6.346], [3.071, 5.901, 12.741], [8.076, 7.163, 12.262], [2.824, 3.372, 15.315], [6.03, 10.327, 8.751], [4.247, 4.987, 6.583], [6.298, 0.178, 10.297], [10.263, 1.562, 8.834], [2.521, 8.132, 10.309], [8.074, 7.434, 7.755], [4.642, 2.486, 6.328], [9.298, 1.867, 6.062], [9.106, 3.44, 5.624], [0.64, 4.142, 14.848], [2.879, 0.58, 6.236], [5.732, 10.385, 11.805], [1.744, 5.783, 11.806], [4.71, 0.629, 8.21], [7.489, 8.835, 5.641], [3.466, 1.933, 13.332], [4.408, 0.924, 6.62], [1.964, 6.619, 10.434], [4.109, 2.948, 14.422], [7.22, 0.104, 7.697], [4.561, 5.329, 12.51], [5.75, 8.758, 8.514], [9.016, 5.047, 7.735], [2.831, 7.26, 6.68], [2.057, 1.709, 11.071], [1.998, 9.001, 11.549], [1.318, 0.357, 6.616], [1.547, 7.996, 7.407], [1.654, 3.094, 10.274], [4.819, 4.118, 13.547], [1.543, 4.227, 11.4], [7.268, 7.373, 6.321], [4.265, 6.544, 7.003], [6.16, 8.946, 12.352], [5.257, 3.793, 7.015], [1.049, 0.831, 8.153], [6.73, 7.605, 13.064], [5.643, 7.14, 6.361], [7.098, 10.354, 6.085], [4.549, 2.414, 10.895], [4.142, 8.16, 10.526], [0.276, 7.023, 7.689], [9.209, 10.164, 11.16], [5.624, 6.454, 12.925], [0.25, 2.938, 9.514], [8.124, 0.929, 5.424], [8.085, 7.43, 10.682], [9.195, 1.499, 19.12], [0.27, 1.817, 23.146], [0.271, 7.072, 23.144], [5.523, 2.97, 23.567], [1.03, 1.792, 15.032], [5.742, 1.386, 17.054], [9.024, 8.222, 23.568], [9.022, 9.657, 22.04], [0.272, 2.814, 19.334], [7.122, 5.955, 18.74], [2.016, 8.22, 23.57], [7.27, 7.073, 23.149], [7.27, 0.568, 21.559], [3.77, 0.568, 21.557], [2.021, 4.406, 22.047], [5.521, 8.221, 23.576], [9.021, 5.779, 23.517], [4.072, 5.227, 18.667], [4.012, 1.817, 18.146], [1.807, 7.133, 19.305], [3.891, 7.092, 19.159], [0.919, 10.425, 15.474], [7.324, 2.197, 19.818], [7.958, 8.556, 17.652], [7.274, 3.294, 21.752], [3.771, 5.819, 21.562], [0.274, 5.81, 21.564], [0.902, 1.811, 17.722], [0.272, 3.285, 21.755], [3.77, 7.07, 23.148], [5.518, 0.53, 23.514], [2.02, 9.655, 22.039], [2.126, 2.027, 19.908], [0.271, 8.534, 21.746], [2.023, 5.777, 23.518], [5.522, 4.41, 22.043], [6.842, 0.545, 18.676], [2.251, 0.625, 18.47], [3.853, 8.169, 17.501], [5.52, 9.658, 22.045], [9.024, 4.408, 22.046], [7.51, 7.688, 19.485], [10.381, 4.479, 18.168], [8.809, 3.822, 19.956], [8.72, 10.492, 17.789], [5.568, 8.05, 19.814], [2.019, 2.967, 23.575], [8.943, 9.375, 19.912], [3.771, 3.293, 21.758], [8.228, 5.789, 16.292], [1.815, 4.402, 19.941], [3.707, 3.404, 19.42], [1.385, 9.631, 13.774], [9.02, 0.527, 23.512], [3.772, 8.541, 21.759], [0.27, 0.561, 21.561], [5.531, 3.255, 20.152], [10.386, 7.183, 15.33], [7.27, 5.82, 21.564], [5.227, 2.354, 15.425], [8.672, 7.896, 15.796], [9.021, 2.969, 23.572], [5.519, 5.779, 23.517], [2.046, 9.685, 19.909], [7.271, 1.824, 23.142], [0.336, 8.622, 19.473], [7.27, 8.542, 21.758], [2.019, 0.525, 23.511], [3.77, 1.82, 23.143], [8.249, 4.587, 17.986], [8.088, 2.049, 14.054], [9.474, 9.851, 15.823], [2.668, 10.063, 16.629], [1.473, 3.129, 15.053], [3.91, 9.37, 16.866], [0.003, 5.722, 14.213], [7.174, 7.961, 14.56], [8.294, 3.543, 15.886], [1.066, 9.326, 12.48], [0.579, 5.739, 19.414], [8.056, 2.259, 15.375], [8.39, 4.83, 15.278], [5.035, 10.076, 16.64], [6.926, 3.082, 18.049], [9.642, 6.939, 19.305], [0.293, 9.838, 17.937], [10.27, 9.405, 12.079], [7.626, 1.224, 13.062], [4.624, 4.914, 10.91], [8.725, 5.131, 14.055], [7.774, 1.271, 16.311], [6.298, 1.004, 12.867]]}, "structure_after_r2SCAN": {"cell_angstrom": [10.5, 10.5, 29.0], "elements": "O O O O O O Si O O O O Si O Si O O O O O O Si Si O O O Si O O Si Si O O Si O O O Si Si O O O Si O Si O Si O O O O O Si Si Si O O Si Si O Si O Si O Si O O O Si O O O Si O Hf Hf O O Hf O Hf Hf O O Hf O O Hf O O O O O Hf Hf Hf O O O O O O Hf O Hf O O O Hf O Hf O Hf Hf Hf O O Hf O O O O O O Hf O O O O O O O O Hf O O O Hf Hf O O Hf Hf O O O B B Ga O O B Ga B B O O O O O B O O O O", "tags": "01110010100100101010101110010100001011001011010001100111001001001101110112221122112222222111111122212222122211122111112121111222112112212122211111111111111111111111", "positions_angstrom": [[5.513, 0.102, 5.737], [9.657, 0.644, 9.991], [0.378, 6.236, 12.645], [6.569, 6.957, 10.168], [1.048, 9.253, 6.5], [4.401, 6.578, 8.625], [4.34, 3.655, 9.872], [0.268, 1.223, 5.696], [4.077, 0.028, 11.695], [9.171, 1.807, 7.682], [7.974, 6.078, 5.568], [3.451, 1.503, 11.724], [6.774, 4.021, 6.546], [9.333, 6.546, 8.309], [8.484, 0.585, 12.296], [2.059, 8.61, 8.814], [8.247, 9.019, 10.389], [5.366, 3.629, 8.628], [9.23, 6.611, 9.916], [2.837, 3.448, 9.187], [5.246, 7.594, 9.515], [8.251, 4.642, 6.346], [2.987, 5.955, 12.718], [8.019, 7.183, 12.253], [2.508, 3.458, 15.116], [6.03, 10.327, 8.751], [4.247, 4.987, 6.583], [6.283, 0.203, 10.296], [10.263, 1.562, 8.834], [2.484, 8.1, 10.313], [8.074, 7.434, 7.755], [4.642, 2.486, 6.328], [9.298, 1.867, 6.062], [9.106, 3.44, 5.624], [0.242, 4.094, 14.934], [2.879, 0.58, 6.236], [5.669, 10.361, 11.768], [1.643, 5.765, 11.82], [4.71, 0.629, 8.21], [7.489, 8.835, 5.641], [3.322, 1.869, 13.28], [4.408, 0.924, 6.62], [1.847, 6.618, 10.452], [3.843, 2.953, 14.354], [7.22, 0.104, 7.697], [4.456, 5.328, 12.489], [5.75, 8.758, 8.514], [9.016, 5.047, 7.735], [2.831, 7.26, 6.68], [2.01, 1.68, 10.997], [2.005, 8.954, 11.596], [1.318, 0.357, 6.616], [1.547, 7.996, 7.407], [1.639, 3.096, 10.249], [4.629, 4.097, 13.522], [1.542, 4.198, 11.411], [7.268, 7.373, 6.321], [4.265, 6.544, 7.003], [6.065, 8.904, 12.279], [5.257, 3.793, 7.015], [1.049, 0.831, 8.153], [6.636, 7.581, 13.012], [5.643, 7.14, 6.361], [7.098, 10.354, 6.085], [4.514, 2.413, 10.901], [4.104, 8.119, 10.524], [0.276, 7.023, 7.689], [9.128, 10.162, 11.125], [5.563, 6.403, 12.917], [0.241, 2.958, 9.483], [8.124, 0.929, 5.424], [8.048, 7.432, 10.662], [8.695, 1.476, 19.214], [-0.256, 1.781, 23.196], [-0.256, 7.036, 23.194], [4.997, 2.934, 23.617], [0.795, 1.772, 15.004], [5.263, 1.368, 17.093], [8.498, 8.186, 23.618], [8.495, 9.621, 22.09], [-0.244, 2.795, 19.345], [6.624, 5.995, 18.72], [1.489, 8.184, 23.62], [6.744, 7.037, 23.199], [6.744, 0.532, 21.609], [3.243, 0.532, 21.607], [1.494, 4.37, 22.097], [4.994, 8.185, 23.626], [8.494, 5.743, 23.567], [3.55, 5.203, 18.729], [3.503, 1.796, 18.156], [1.312, 7.106, 19.371], [3.382, 7.072, 19.193], [0.583, 10.409, 15.378], [6.817, 2.187, 19.851], [7.537, 8.594, 17.656], [6.748, 3.258, 21.802], [3.244, 5.783, 21.612], [-0.253, 5.775, 21.614], [0.355, 1.785, 17.736], [-0.254, 3.249, 21.805], [3.244, 7.034, 23.198], [4.991, 0.494, 23.564], [1.493, 9.619, 22.089], [1.599, 1.99, 19.921], [-0.256, 8.499, 21.796], [1.497, 5.742, 23.568], [4.996, 4.374, 22.093], [6.377, 0.536, 18.695], [1.704, 0.583, 18.505], [3.365, 8.139, 17.537], [4.994, 9.622, 22.095], [8.498, 4.372, 22.096], [6.994, 7.736, 19.464], [9.87, 4.46, 18.198], [8.279, 3.816, 19.988], [8.3, 10.517, 17.798], [5.054, 8.068, 19.847], [1.492, 2.931, 23.625], [8.433, 9.331, 19.988], [3.244, 3.257, 21.808], [7.881, 5.801, 16.313], [1.288, 4.368, 19.988], [3.194, 3.367, 19.447], [1.156, 9.6, 13.74], [8.493, 0.491, 23.562], [3.245, 8.505, 21.809], [-0.256, 0.525, 21.611], [5.004, 3.224, 20.195], [10.077, 7.163, 15.302], [6.743, 5.784, 21.614], [4.864, 2.358, 15.455], [8.391, 7.876, 15.841], [8.494, 2.933, 23.622], [4.992, 5.743, 23.567], [1.561, 9.646, 19.97], [6.744, 1.788, 23.192], [-0.171, 8.59, 19.569], [6.743, 8.506, 21.808], [1.493, 0.489, 23.561], [3.243, 1.784, 23.193], [7.737, 4.594, 18.005], [7.947, 1.972, 14.127], [9.166, 9.852, 15.861], [2.174, 10.016, 16.673], [1.159, 3.132, 14.997], [3.428, 9.341, 16.904], [-0.296, 5.676, 14.199], [7.004, 7.975, 14.522], [7.816, 3.555, 15.908], [0.981, 9.276, 12.417], [0.084, 5.714, 19.426], [7.691, 2.243, 15.413], [8.037, 4.83, 15.301], [4.543, 10.059, 16.67], [6.419, 3.076, 18.089], [9.149, 6.917, 19.311], [-0.189, 9.844, 18.086], [10.233, 9.309, 11.896], [7.551, 1.155, 13.095], [4.563, 4.913, 10.902], [8.41, 5.111, 14.083], [7.352, 1.273, 16.353], [6.23, 0.942, 12.866]]}, "run_times": ["melt and quench of 2 cells with the learned potential PET-MAD, 64 runs (164 atoms): 2,203 to 5,410 s each on 4 vCPUs (AMD EPYC, Intel Xeon).", "r²SCAN relaxation, 128 runs (164 atoms): 99 to 746 s each on 16 vCPUs (AMD EPYC, Intel Xeon).", "HSE06 single point, 4 runs (164 atoms): 382 to 985 s each on 16 vCPUs (AMD EPYC, Intel Xeon)."]}